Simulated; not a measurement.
{"formula": "AcCoSn2", "space_group": "Cmcm", "property": "relaxed structure and formation energy", "method": {"name": "r²SCAN", "program": "dft", "known_error": "On magnetic metals in our tests, it missed measured formation enthalpies by 0.08 eV per atom and volumes by 2% on average."}, "notes": ["A learned potential took the relaxation's first steps, and DFT finished it. No distortion of lower symmetry was looked for, except any that an order of spins or orbitals brings, so the crystal may be unstable against one.", "The values with spin–orbit coupling rest on a further run, with no atom moved and the spins started along c. All the others leave it out.", "The hull is built from a list of measured and predicted phases of these elements, in the same method. Most of those were relaxed by a learned potential and then loosely by DFT, which in a few left the potential's cell as it was.", "In our tests the cohesive energies of 22 transition metals missed by 0.4 eV per atom on average, and a compound carries its elements' errors in proportion.", "The states at the Fermi level are averaged over about 0.1 eV.", "A label such as Sn1 counts that element's sites, in the structure's order.", "The formation energy is relative to fcc Ac, ferromagnetic fcc Co (lower in r²SCAN than its usual form) and grey Sn.", "Our list of phases has no other structure of this formula, so none was compared.", "r²SCAN puts the magnetic metals Cr, Fe and Co too low in energy beside many of their compounds, so one that has been made can seem unstable, most of all where that element is among its competing phases. In our tests, the formation energies of CoSb, Co₂P, Zr₂Co, HfCo₂, FeGe, FeSi and Cr₃Si lay about 0.1 to 0.2 eV per atom above measured ones, but those of Pt's alloys with Cr or Fe (CrPt₃, FePt, FePt₃ and Fe₃Pt) lay about as far below. r²SCAN puts grey tin, the reference for Sn, about 0.1 eV per atom too far below white tin, the metal (against the real difference in Mehl et al., arXiv:2010.07168). So a metal's formation energy can be about 0.1 eV too high for each Sn atom, as our fit to measured intermetallics also finds, with a wide scatter. That changes its energy above the hull only where elemental Sn is a competing phase.", "Actinium has no stable isotope, so this crystal is radioactive."], "caution": "Some of these results are doubtful; see the notes after them.", "values": {"formation_energy_eV_per_atom": -0.491, "energy_above_hull_meV_per_atom": 8, "cohesive_energy_eV_per_atom": 4.18, "band_gap_eV": 0.0, "states_at_fermi_level_per_eV_per_atom": 0.31, "unenhanced_sommerfeld_coefficient_mJ_per_K2_per_mol_of_atoms": 0.72, "density_g_per_cm3": 8.55, "volume_Å3_per_atom": 25.4, "magnetic_order": "antiferromagnetic", "kind_of_order_is_decided_in_this_method": true, "net_moment_μB_per_formula_unit": 0.0, "formation_energy_with_spin_orbit_eV_per_atom": -0.49, "band_gap_with_spin_orbit_eV": 0.0, "states_at_fermi_level_with_spin_orbit_per_eV_per_atom": 0.31, "dimensions_of_bonding": 3, "is_polar": false, "nearest_neighbours_Å": {"Co–Sn": 2.54, "Ac–Sn": 3.5}, "neighbours": {"Ac": "10 Sn (6 at 3.50, 2 at 3.52 and 2 at 3.77 Å) and 4 Co at 3.53 Å", "Co": "5 Sn (1 at 2.54, 2 at 2.66 and 2 at 2.68 Å) and 4 Ac at 3.53 Å", "Sn1": "1 Co at 2.54 Å, 2 Sn at 2.88 Å and 6 Ac (4 at 3.50 and 2 at 3.77 Å)", "Sn2": "4 Co (2 at 2.66 and 2 at 2.68 Å), 4 Sn at 3.28 Å and 4 Ac (2 at 3.50 and 2 at 3.52 Å) [distorted cuboctahedron]"}, "lowest_mixture_of_other_formulas": [{"formula": "Ac2CoSn4", "space_group": "Amm2", "share_of_atoms": 0.875, "formation_energy_eV_per_atom": -0.57, "structure_is_by_analogy": true}, {"formula": "Co", "share_of_atoms": 0.125}], "energy_above_that_mixture_meV_per_atom": 8}, "structure": {"cell": {"a": 4.659, "b": 18.937, "c": 4.606}, "sites": [["Ac", "4c", 0, 0.111, 0.25], ["Co", "4c", 0, 0.3199, 0.25], ["Sn", "4c", 0, 0.4542, 0.25], ["Sn", "4c", 0, 0.75, 0.25]], "relaxed_in": "r²SCAN", "before_relaxation": {"source": "a calculated one, made by putting other elements into a structure from the Materials Project or the Crystallography Open Database and relaxing it with the learned potential PET-OMat", "space_group": "Cmcm", "cell": {"a": 4.653, "b": 18.541, "c": 4.651}, "sites": [["Ac", "4c", 0, 0.1099, 0.25], ["Co", "4c", 0, 0.3163, 0.25], ["Sn", "4c", 0, 0.4516, 0.25], ["Sn", "4c", 0, 0.7498, 0.25]]}}, "notes_on_the_results": {"notes": ["Only some starts reach its moments, and DFT often gives such a metal moments that the real one lacks, so this one's may not be real.", "In its magnetic order, a distortion strains the crystal by up to 0.2% and shifts atoms by up to 0.01 Å, which is averaged out in the structure that is given."]}, "run_times": {"relaxation_and_ground_state": ["The learned potential PET-OMat, first guess at the structure, which DFT may not use (8 atoms): 7 s on 4 vCPUs (Intel Xeon).", "r²SCAN single point, 14 runs (8 atoms): from 24 s (160 k-points, light settings) to 9.4 min (160 k-points, spin-polarised, light settings) on 4 vCPUs (Intel Xeon), summing to 37 min.", "r²SCAN single point, 13 runs: from 21 s (16 atoms, 80 k-points, spin-polarised, light settings) to 5.3 min (8 atoms, 448 k-points, spin-polarised) on 16 vCPUs, summing to 14 min.", "r²SCAN relaxation, 4 runs (spin-polarised): from 2.6 min (8 atoms, 216 k-points, 5 steps) to 10 min (16 atoms, 96 k-points, 8 steps) on 16 vCPUs (Intel Xeon), summing to 23 min.", "r²SCAN relaxation, with its SCF unconverged (8 atoms, 196 k-points, spin-polarised): 3.0 min on 16 vCPUs (Intel Xeon).", "r²SCAN single point with band energies (16 atoms, 240 k-points, bands at 319 k-points, spin-polarised): 7.1 min on 16 vCPUs (Intel Xeon).", "r²SCAN single point with density of states (16 atoms, 60 k-points, 480-point k-mesh for the density of states, spin-polarised): 3.1 min on 16 vCPUs (Intel Xeon).", "r²SCAN+SOC single point with density of states (16 atoms, 60 k-points, 480-point k-mesh for the density of states): 42 min on 16 vCPUs (Intel Xeon).", "Together these used 27 vCPU-hours."]}}